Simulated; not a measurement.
{"formula": "CuZn", "space_group": "Pm-3m", "property": "sound speeds, the Debye temperature, and rough estimates of the thermal conductivity", "method": {"name": "Christoffel's equation for sound, starting from the crystal as relaxed in PBE+D3", "program": "dft", "run_in": "PBE+D3", "by_quantity": ["Debye temperature, longitudinal speed of sound, transverse speed of sound: PBE+D3, from the elastic constants"], "in_general": "The elastic constants, from strained cells in the ground state's own method, give the speeds and the Debye temperature. Cahill's model gives the conductivity of a glass, and Slack's formula a rough one for the crystal, with no scattering calculated and the anharmonicity guessed from Poisson's ratio. In our test on 51 measured crystals, with r²SCAN's elastic constants, Slack's was typically off by a factor of 2.6, either way. The ground state's own program gives the stresses. Our own scripts fit the elastic constants to them, and apply the published formulas."}, "values": {"longitudinal_sound_speed_of_a_polycrystal_in_km/s": 4.65, "shear_sound_speed_of_a_polycrystal_in_km/s": 2.12, "Debye_mean_of_the_sound_speeds_in_km/s": 2.08, "highest_sound_speed_in_any_direction_in_km/s": 5.59, "lowest_sound_speed_in_any_direction_in_km/s": 0.85, "acoustic_impedance_of_a_polycrystal_in_MRayl": 40.4, "Debye_temperature_from_the_elastic_constants_in_K": 268, "least_lattice_thermal_conductivity_at_300_K_by_Cahill's_model_in_W/(m_K)": 0.84, "lattice_thermal_conductivity_at_300_K_by_Slack's_formula_in_W/(m_K)": null}, "structure": {"cell": {"a": 2.91}, "sites": [["Cu", "1a", 0, 0, 0], ["Zn", "1b", 0.5, 0.5, 0.5]], "relaxed_in": "PBE+D3", "starting_structure": "a measured one from the Crystallography Open Database"}, "notes_on_the_results": {"notes": ["Sound, from the elastic constants by the DFT code's PBE+D3: in a polycrystal 4.65 km/s lengthwise and 2.12 in shear, from a bulk modulus of 136 GPa, a shear modulus of 38.9 GPa and a density of 8.68 g/cm³. Its acoustic impedance is 40.4 MRayl.", "The three waves' speeds in km/s are 4.08, 3.42 and 3.42 along a. Over all directions they range from 0.85 to 5.59.", "Debye temperature: 268 K, from a mean speed of 2.08 km/s, which is over the single crystal's directions and weights the slowest waves most.", "Cahill's model gives 0.84 W/(m K) at 300 K for the conductivity that its lattice would have as a glass, which is roughly the least that it could have.", "In PBE+D3 it is a metal, whose electrons carry and scatter heat, so Slack's estimate is left out."]}, "run_times": {"this_calculation": ["PBE+D3 relaxation in a fixed cell for the elastic constants, 2 runs (2 atoms, 28×28×28 k-mesh, 1 step): 7 s each on 16 vCPUs (AMD EPYC)."]}}